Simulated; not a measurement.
{"formula": "SrCrO3", "space_group": "P2_1/m", "property": "altermagnetism and spin splitting", "method": {"name": "r²SCAN+U (U = 1 eV on Cr)", "program": "dft", "known_error": "Its classing of a given order agreed with a second analysis for all 137 antiferromagnets in our tests, so it is as sure as the calculated order and structure."}, "notes": ["The remaining notes are on the crystal's structure and ground state.", "r²SCAN+U can choose the wrong magnetic order, or give one to a crystal that really has none.", "With a U, an order of the d orbitals can distort a crystal far more than it really does."], "structure": {"cell": {"a": 5.43, "b": 13.416, "c": 5.435, "beta": 119.17}, "sites": [["Sr", "2e", 0.0028, 0.25, 0.9825], ["Sr", "4f", 0.3352, 0.0944, 0.6593], ["Cr", "2a", 0, 0, 0], ["Cr", "4f", 0.3335, 0.6553, 0.6802], ["O", "2e", 0.514, 0.25, 0.0087], ["O", "2e", 0.5188, 0.25, 0.4773], ["O", "2e", 0.974, 0.25, 0.4734], ["O", "4f", 0.159, 0.5811, 0.3274], ["O", "4f", 0.1599, 0.5806, 0.8346], ["O", "4f", 0.3402, 0.0817, 0.167]], "relaxed_in": "r²SCAN+U (U = 1 eV on Cr)", "starting_structure": "a calculated one from the Materials Project"}, "values": {"is_altermagnet": false, "largest_spin_moment_within_a_sphere_μB": 1.68, "best_other_order_less_best_altermagnet_meV_per_magnetic_atom": -28}, "measured": ["Measured on SrCrO3 (tetragonal perovskite, P4/mmm): ordered moment 0.8 μB (for Cr, minority tetragonal phase)."], "ground_state": {"method": "r²SCAN+U", "program": "dft", "energy_above_hull_meV_per_atom": 36, "magnetic_order": "antiferromagnetic"}, "notes_on_the_results": {"notes": ["In the calculated order, spins are parallel out to 3.70 Å, and opposed in all of the Cr1–Cr2 pairs at 3.79 Å and in all at 3.84 Å. An element's sites are numbered as they come in the structure. The real crystal's pattern can be another.", "It isn't an altermagnet, since a translation takes one spin's atoms to the other's, which makes the two spins' bands the same at every k-point. Of the orders that were searched, the best altermagnet lies 28 meV per Cr higher. That compares the best order of each sort on the structure and k-points of the search's rougher runs, and so leaves out what each gains by relaxing.", "The remaining notes are on the crystal's structure and ground state.", "The crystal's relaxation began in space group P6_3/mmc with 30 atoms in the primitive cell, and didn't keep that symmetry.", "In our tests on oxides of tetravalent or pentavalent Cr, so narrow a gap in r²SCAN with a U was typically a quarter of HSE06's. So it may be several times too narrow, though the only one that we could set against measurement was too wide."]}}